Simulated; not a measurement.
{"series": "Ions by the loss of F from MH2F, in the gas", "what_changes": "the central atom, M", "about": "These values are gathered from the members' own records, and the series may have further members that aren't given here. A pair of members is compared in the methods that have both. The methods disagree on it if two put it in opposite orders, each by more than any stated margin, and it's otherwise too close to tell if one is within that margin. Signs are counted likewise. A percentage is null where the mean size is within the margin. Agreement between methods doesn't show that they're right.", "quantities": [{"quantity": "the threshold at 0 K of dissociative attachment, with the electron on what is lost, in eV", "methods_and_checks": ["A threshold is the least energy that an electron has to bring for the parts at rest, with no barrier or resonance calculated, and a negative one means that the step gives out energy. Single points in PySCF, in a triple-zeta basis with diffuse functions (quadruple zeta for CCSD(T)), on ωB97X-D3(BJ) structures, with a shared spin–orbit shift and, unless the value is vertical, zero-point energy. A member may never have been made. Each ion has the lowest form that any start reached. Other isomers weren't searched for, and may lie lower. Thresholds of attachment aren't checked against measurements."], "members": [{"member": "e⁻ + TiH2F → TiH2 + F⁻", "note": "In ωB97M-V, TiH2F slid away from the electronic state that it started in.", "ωB97M-V": 2.92, "PBE0-D3(BJ)": 2.94, "r²SCAN-D4": 3.09, "B2GP-PLYP-D3(BJ)": 2.96, "CCSD(T)": 3.15}, {"member": "e⁻ + ZrH2F → ZrH2 + F⁻", "ωB97M-V": 3.6, "PBE0-D3(BJ)": 3.52, "r²SCAN-D4": 3.57, "B2GP-PLYP-D3(BJ)": 3.59, "CCSD(T)": 3.66}, {"member": "e⁻ + HfH2F → HfH2 + F⁻", "note": "HfH2F keeps 1 imaginary mode, of up to 115i cm⁻¹, which pushing the atoms that way didn't remove. In ωB97M-V, HfH2 is a mixture of spins (⟨S²⟩ is 0.32, against 0.00 for a pure singlet), and no energy is corrected for that.", "ωB97M-V": 3.69, "PBE0-D3(BJ)": 3.77, "r²SCAN-D4": 3.9, "B2GP-PLYP-D3(BJ)": 3.8, "CCSD(T)": 3.71}, {"member": "e⁻ + TaH2F → TaH2 + F⁻", "note": "The doublet of TaH2 lies too close to its quartet to be sure of its spin.", "ωB97M-V": 3.56, "PBE0-D3(BJ)": 3.51, "r²SCAN-D4": 3.6, "B2GP-PLYP-D3(BJ)": 3.57, "CCSD(T)": 3.56}, {"member": "e⁻ + MoH2F → MoH2 + F⁻", "ωB97M-V": 1.9, "PBE0-D3(BJ)": 1.84, "r²SCAN-D4": 1.96, "B2GP-PLYP-D3(BJ)": 1.85, "CCSD(T)": 1.84}, {"member": "e⁻ + WH2F → WH2 + F⁻", "ωB97M-V": 2.53, "PBE0-D3(BJ)": 2.45, "r²SCAN-D4": 2.57, "B2GP-PLYP-D3(BJ)": 2.5, "CCSD(T)": 2.44}, {"member": "e⁻ + RuH2F → RuH2 + F⁻", "note": "The methods disagree on the spin of RuH2F: in CCSD(T) the quartet, at the anion's structure, is 0.06 eV below the relaxed doublet that is given, in electronic energy. One start of RuH2F rearranged or fell apart, and ended 0.3 eV lower in the search's def2-SVP. The values are for the intact form.", "ωB97M-V": 0.86, "PBE0-D3(BJ)": 0.84, "r²SCAN-D4": 1.07, "B2GP-PLYP-D3(BJ)": 0.75, "CCSD(T)": 0.82}, {"member": "e⁻ + CoH2F → CoH2 + F⁻", "note": "The methods disagree on the spin of CoH2F: the quintet is lower in PBE0-D3(BJ), by up to 0.18 eV. The relaxed CoH2F is taken as the singlet in every method. CCSD(T) is unsure, since its triples move it by 0.61 eV for this value. Its own record has more doubts.", "ωB97M-V": -0.08, "PBE0-D3(BJ)": -0.23, "r²SCAN-D4": 0.48, "B2GP-PLYP-D3(BJ)": -0.01, "CCSD(T)": 0.25}, {"member": "e⁻ + RhH2F → RhH2 + F⁻", "note": "One start of RhH2F rearranged or fell apart, and ended 0.2 eV lower in the search's def2-SVP. The values are for the intact form.", "ωB97M-V": 0.3, "PBE0-D3(BJ)": 0.3, "r²SCAN-D4": 0.52, "B2GP-PLYP-D3(BJ)": 0.25, "CCSD(T)": 0.34}, {"member": "e⁻ + IrH2F → IrH2 + F⁻", "ωB97M-V": 0.73, "PBE0-D3(BJ)": 0.72, "r²SCAN-D4": 0.88, "B2GP-PLYP-D3(BJ)": 0.62, "CCSD(T)": 0.66}, {"member": "e⁻ + BH2F → BH2 + F⁻", "ωB97M-V": 3.98, "PBE0-D3(BJ)": 3.89, "r²SCAN-D4": 3.83, "B2GP-PLYP-D3(BJ)": 3.86, "CCSD(T)": 3.92}, {"member": "e⁻ + AlH2F → AlH2 + F⁻", "ωB97M-V": 3.49, "PBE0-D3(BJ)": 3.3, "r²SCAN-D4": 3.36, "B2GP-PLYP-D3(BJ)": 3.42, "CCSD(T)": 3.5}, {"member": "e⁻ + GaH2F → GaH2 + F⁻", "ωB97M-V": 2.31, "PBE0-D3(BJ)": 2.29, "r²SCAN-D4": 2.33, "B2GP-PLYP-D3(BJ)": 2.34, "CCSD(T)": 2.4}, {"member": "e⁻ + InH2F → InH2 + F⁻", "ωB97M-V": 1.76, "PBE0-D3(BJ)": 1.71, "r²SCAN-D4": 1.76, "B2GP-PLYP-D3(BJ)": 1.72, "CCSD(T)": 1.79}, {"member": "e⁻ + CH2F → CH2 + F⁻", "ωB97M-V": 1.83, "PBE0-D3(BJ)": 1.9, "r²SCAN-D4": 1.8, "B2GP-PLYP-D3(BJ)": 1.73, "CCSD(T)": 1.74}, {"member": "e⁻ + SiH2F → SiH2 + F⁻", "ωB97M-V": 1.92, "PBE0-D3(BJ)": 2.2, "r²SCAN-D4": 2.38, "B2GP-PLYP-D3(BJ)": 2.08, "CCSD(T)": 2.02}, {"member": "e⁻ + GeH2F → GeH2 + F⁻", "ωB97M-V": 0.81, "PBE0-D3(BJ)": 0.98, "r²SCAN-D4": 1.13, "B2GP-PLYP-D3(BJ)": 0.89, "CCSD(T)": 0.85}, {"member": "e⁻ + SnH2F → SnH2 + F⁻", "ωB97M-V": 0.53, "PBE0-D3(BJ)": 0.62, "r²SCAN-D4": 0.78, "B2GP-PLYP-D3(BJ)": 0.48, "CCSD(T)": 0.51}, {"member": "e⁻ + PH2F → PH2 + F⁻", "ωB97M-V": 1.46, "PBE0-D3(BJ)": 1.36, "r²SCAN-D4": 1.32, "B2GP-PLYP-D3(BJ)": 1.31, "CCSD(T)": 1.36}, {"member": "e⁻ + SbH2F → SbH2 + F⁻", "ωB97M-V": 0.96, "PBE0-D3(BJ)": 0.97, "r²SCAN-D4": 1.0, "B2GP-PLYP-D3(BJ)": 0.94, "CCSD(T)": 1.02}], "agreement": {"margin": 0.05, "all methods": {"on_each_member's_sign": {"agree": 19, "disagree": 1}, "on_each_pair's_order": {"agree": 177, "disagree": 4, "too_close_to_tell": 9}}, "PBE0-D3(BJ) against ωB97M-V": {"on_each_member's_sign": {"agree": 20, "disagree": 0}, "on_each_pair's_order": {"agree": 185, "disagree": 1, "too_close_to_tell": 4}, "mean_difference": -0.009, "mean_absolute_difference_as_percent_of_the_mean_size": 4.1, "mean_absolute_difference_in_changes_between_members_as_percent_of_their_mean_size": 8.1}, "r²SCAN-D4 against ωB97M-V": {"on_each_member's_sign": {"agree": 19, "disagree": 1}, "on_each_pair's_order": {"agree": 181, "disagree": 3, "too_close_to_tell": 6}, "mean_difference": 0.113, "mean_absolute_difference_as_percent_of_the_mean_size": 8.2, "mean_absolute_difference_in_changes_between_members_as_percent_of_their_mean_size": 14.6}, "B2GP-PLYP-D3(BJ) against ωB97M-V": {"on_each_member's_sign": {"agree": 19, "disagree": 0, "too_close_to_tell": 1}, "on_each_pair's_order": {"agree": 185, "disagree": 0, "too_close_to_tell": 5}, "mean_difference": -0.0205, "mean_absolute_difference_as_percent_of_the_mean_size": 3.6, "mean_absolute_difference_in_changes_between_members_as_percent_of_their_mean_size": 6.4}, "CCSD(T) against ωB97M-V": {"on_each_member's_sign": {"agree": 19, "disagree": 1}, "on_each_pair's_order": {"agree": 183, "disagree": 0, "too_close_to_tell": 7}, "mean_difference": 0.024, "mean_absolute_difference_as_percent_of_the_mean_size": 3.9, "mean_absolute_difference_in_changes_between_members_as_percent_of_their_mean_size": 7.8}}}, {"quantity": "the threshold at 0 K of dissociative ionisation, in eV", "methods_and_checks": ["A threshold is the least energy that an electron has to bring for the parts at rest, with no barrier or resonance calculated, and a negative one means that the step gives out energy. Single points in PySCF, in a triple-zeta basis with diffuse functions (quadruple zeta for CCSD(T)), on ωB97X-D3(BJ) structures, with a shared spin–orbit shift and, unless the value is vertical, zero-point energy. A member may never have been made. Each ion has the lowest form that any start reached. Other isomers weren't searched for, and may lie lower. The check that follows covers only the members that are marked as within it. On 16 measured thresholds of dissociative ionisation (of halomethanes, three hydrides and three carbonyls), ωB97M-V is off by a mean of 0.25 eV (2.1%), which passes the limit of 3% that was set beforehand, as do its trends."], "members": [{"member": "e⁻ + TiH2F → TiH2⁺ (rearranged) + F + 2 e⁻", "note": "TiH2⁺ has 1 new H–H contact at a bonding distance (0.77 Å). So this value isn't comparable with an intact ion's. ωB97M-V is 0.45 eV from CCSD(T) for this value, so the main value is unsure. In ωB97M-V, TiH2F slid away from the electronic state that it started in.", "ωB97M-V": 13.15, "PBE0-D3(BJ)": 13.02, "r²SCAN-D4": 13.28, "B2GP-PLYP-D3(BJ)": 13.14, "CCSD(T)": 13.6}, {"member": "e⁻ + ZrH2F → ZrH2⁺ + F + 2 e⁻", "ωB97M-V": 13.8, "PBE0-D3(BJ)": 13.77, "r²SCAN-D4": 14.01, "B2GP-PLYP-D3(BJ)": 13.9, "CCSD(T)": 13.97}, {"member": "e⁻ + HfH2F → HfH2⁺ + F + 2 e⁻", "note": "HfH2F keeps 1 imaginary mode, of up to 115i cm⁻¹, which pushing the atoms that way didn't remove.", "ωB97M-V": 14.1, "PBE0-D3(BJ)": 14.02, "r²SCAN-D4": 14.26, "B2GP-PLYP-D3(BJ)": 14.11, "CCSD(T)": 14.13}, {"member": "e⁻ + TaH2F → TaH2⁺ + F + 2 e⁻", "ωB97M-V": 14.24, "PBE0-D3(BJ)": 14.19, "r²SCAN-D4": 14.36, "B2GP-PLYP-D3(BJ)": 14.22, "CCSD(T)": 14.26}, {"member": "e⁻ + MoH2F → MoH2⁺ (rearranged) + F + 2 e⁻", "note": "MoH2⁺ has 1 new H–H contact at a bonding distance (0.77 Å). So this value isn't comparable with an intact ion's.", "ωB97M-V": 12.23, "PBE0-D3(BJ)": 12.17, "r²SCAN-D4": 12.57, "B2GP-PLYP-D3(BJ)": 12.16, "CCSD(T)": 12.2}, {"member": "e⁻ + WH2F → WH2⁺ (rearranged) + F + 2 e⁻", "note": "WH2⁺ has 1 new H–H contact at a bonding distance (0.80 Å). So this value isn't comparable with an intact ion's.", "ωB97M-V": 14.18, "PBE0-D3(BJ)": 14.01, "r²SCAN-D4": 14.28, "B2GP-PLYP-D3(BJ)": 14.12, "CCSD(T)": 13.98}, {"member": "e⁻ + RuH2F → RuH2⁺ (rearranged) + F + 2 e⁻", "note": "The methods disagree on the spin of RuH2F: in CCSD(T) the quartet, at the anion's structure, is 0.06 eV below the relaxed doublet that is given, in electronic energy. RuH2⁺ has 1 new H–H contact at a bonding distance (0.82 Å). So this value isn't comparable with an intact ion's. One start of RuH2F rearranged or fell apart, and ended 0.3 eV lower in the search's def2-SVP. The values are for the intact form.", "ωB97M-V": 11.51, "PBE0-D3(BJ)": 11.51, "r²SCAN-D4": 12.04, "B2GP-PLYP-D3(BJ)": 11.45, "CCSD(T)": 11.58}, {"member": "e⁻ + CoH2F → CoH2⁺ (rearranged) + F + 2 e⁻", "note": "CoH2⁺ has 1 new H–H contact at a bonding distance (0.79 Å). So this value isn't comparable with an intact ion's. The methods disagree on the spin of CoH2F: the quintet is lower in PBE0-D3(BJ), by up to 0.18 eV. The relaxed CoH2F is taken as the singlet in every method. ωB97M-V is 0.48 eV from CCSD(T) for this value, so the main value is unsure. Its own record has more doubts.", "ωB97M-V": 10.58, "PBE0-D3(BJ)": 10.42, "r²SCAN-D4": 11.31, "B2GP-PLYP-D3(BJ)": 10.42, "CCSD(T)": 11.06}, {"member": "e⁻ + IrH2F → IrH2⁺ + F + 2 e⁻", "ωB97M-V": 12.8, "PBE0-D3(BJ)": 12.7, "r²SCAN-D4": 12.98, "B2GP-PLYP-D3(BJ)": 12.78, "CCSD(T)": 12.79}, {"member": "e⁻ + BH2F → BH2⁺ + F + 2 e⁻", "ωB97M-V": 15.47, "PBE0-D3(BJ)": 15.54, "r²SCAN-D4": 15.66, "B2GP-PLYP-D3(BJ)": 15.42, "CCSD(T)": 15.48}, {"member": "e⁻ + AlH2F → AlH2⁺ + F + 2 e⁻", "ωB97M-V": 13.79, "PBE0-D3(BJ)": 13.74, "r²SCAN-D4": 13.93, "B2GP-PLYP-D3(BJ)": 13.83, "CCSD(T)": 13.94}, {"member": "e⁻ + GaH2F → GaH2⁺ + F + 2 e⁻", "ωB97M-V": 12.61, "PBE0-D3(BJ)": 12.56, "r²SCAN-D4": 12.78, "B2GP-PLYP-D3(BJ)": 12.65, "CCSD(T)": 12.74}, {"member": "e⁻ + InH2F → InH2⁺ + F + 2 e⁻", "ωB97M-V": 11.75, "PBE0-D3(BJ)": 11.64, "r²SCAN-D4": 11.85, "B2GP-PLYP-D3(BJ)": 11.72, "CCSD(T)": 11.81}, {"member": "e⁻ + CH2F → CH2⁺ + F + 2 e⁻", "ωB97M-V": 15.44, "PBE0-D3(BJ)": 15.6, "r²SCAN-D4": 15.69, "B2GP-PLYP-D3(BJ)": 15.34, "CCSD(T)": 15.42}, {"member": "e⁻ + SiH2F → SiH2⁺ + F + 2 e⁻", "ωB97M-V": 14.3, "PBE0-D3(BJ)": 14.35, "r²SCAN-D4": 14.54, "B2GP-PLYP-D3(BJ)": 14.34, "CCSD(T)": 14.47}, {"member": "e⁻ + GeH2F → GeH2⁺ (as loosely held pieces) + F + 2 e⁻", "note": "GeH2⁺ has 2 stretched or broken Ge–H bonds (2.19 Å) and 1 new H–H contact at a bonding distance (0.77 Å). Without the long bonds, its pieces are Ge (Hirshfeld charge +0.82) and H2 (Hirshfeld charge +0.18). So this value isn't comparable with an intact ion's.", "ωB97M-V": 12.88, "PBE0-D3(BJ)": 13.0, "r²SCAN-D4": 13.32, "B2GP-PLYP-D3(BJ)": 12.98, "CCSD(T)": 13.08}, {"member": "e⁻ + SnH2F → SnH2⁺ (as loosely held pieces) + F + 2 e⁻", "note": "SnH2⁺ has 2 stretched or broken Sn–H bonds (2.47 Å) and 1 new H–H contact at a bonding distance (0.76 Å). Without the long bonds, its pieces are Sn (Hirshfeld charge +0.86) and H2 (Hirshfeld charge +0.14). So this value isn't comparable with an intact ion's.", "ωB97M-V": 11.59, "PBE0-D3(BJ)": 11.59, "r²SCAN-D4": 11.88, "B2GP-PLYP-D3(BJ)": 11.45, "CCSD(T)": 11.6}, {"member": "e⁻ + PH2F → PH2⁺ + F + 2 e⁻", "ωB97M-V": 14.47, "PBE0-D3(BJ)": 14.58, "r²SCAN-D4": 14.76, "B2GP-PLYP-D3(BJ)": 14.46, "CCSD(T)": 14.5}, {"member": "e⁻ + SbH2F → SbH2⁺ + F + 2 e⁻", "ωB97M-V": 12.93, "PBE0-D3(BJ)": 12.92, "r²SCAN-D4": 13.16, "B2GP-PLYP-D3(BJ)": 12.91, "CCSD(T)": 12.96}], "agreement": {"margin": 0.05, "all methods": {"on_each_member's_sign": {"agree": 19, "disagree": 0}, "on_each_pair's_order": {"agree": 159, "disagree": 4, "too_close_to_tell": 8}}, "PBE0-D3(BJ) against ωB97M-V": {"on_each_member's_sign": {"agree": 19, "disagree": 0}, "on_each_pair's_order": {"agree": 165, "disagree": 0, "too_close_to_tell": 6}, "mean_difference": -0.0258, "mean_absolute_difference_as_percent_of_the_mean_size": 0.6, "mean_absolute_difference_in_changes_between_members_as_percent_of_their_mean_size": 7.0}, "r²SCAN-D4 against ωB97M-V": {"on_each_member's_sign": {"agree": 19, "disagree": 0}, "on_each_pair's_order": {"agree": 163, "disagree": 2, "too_close_to_tell": 6}, "mean_difference": 0.255, "mean_absolute_difference_as_percent_of_the_mean_size": 1.9, "mean_absolute_difference_in_changes_between_members_as_percent_of_their_mean_size": 10.7}, "B2GP-PLYP-D3(BJ) against ωB97M-V": {"on_each_member's_sign": {"agree": 19, "disagree": 0}, "on_each_pair's_order": {"agree": 166, "disagree": 0, "too_close_to_tell": 5}, "mean_difference": -0.0221, "mean_absolute_difference_as_percent_of_the_mean_size": 0.4, "mean_absolute_difference_in_changes_between_members_as_percent_of_their_mean_size": 5.1}, "CCSD(T) against ωB97M-V": {"on_each_member's_sign": {"agree": 19, "disagree": 0}, "on_each_pair's_order": {"agree": 162, "disagree": 1, "too_close_to_tell": 8}, "mean_difference": 0.0921, "mean_absolute_difference_as_percent_of_the_mean_size": 0.9, "mean_absolute_difference_in_changes_between_members_as_percent_of_their_mean_size": 10.7}}}, {"quantity": "the threshold at 0 K of dissociative attachment, with the electron on what remains, in eV", "methods_and_checks": ["A threshold is the least energy that an electron has to bring for the parts at rest, with no barrier or resonance calculated, and a negative one means that the step gives out energy. Single points in PySCF, in a triple-zeta basis with diffuse functions (quadruple zeta for CCSD(T)), on ωB97X-D3(BJ) structures, with a shared spin–orbit shift and, unless the value is vertical, zero-point energy. A member may never have been made. Each ion has the lowest form that any start reached. Other isomers weren't searched for, and may lie lower. Thresholds of attachment aren't checked against measurements."], "members": [{"member": "e⁻ + TiH2F → TiH2⁻ + F", "note": "In ωB97M-V, TiH2F slid away from the electronic state that it started in. The doublet of TiH2⁻ lies too close to its quartet to be sure of its spin.", "ωB97M-V": 5.71, "PBE0-D3(BJ)": 5.51, "r²SCAN-D4": 5.7, "B2GP-PLYP-D3(BJ)": 5.81, "CCSD(T)": 5.9}, {"member": "e⁻ + ZrH2F → ZrH2⁻ + F", "note": "In the reference determinant of B2GP-PLYP-D3(BJ), ZrH2⁻ is a mixture of spins (⟨S²⟩ is 1.32, against 0.75 for a pure doublet), which makes B2GP-PLYP-D3(BJ) less sure.", "ωB97M-V": 6.23, "PBE0-D3(BJ)": 6.13, "r²SCAN-D4": 6.23, "B2GP-PLYP-D3(BJ)": 6.36, "CCSD(T)": 6.15}, {"member": "e⁻ + HfH2F → HfH2⁻ + F", "note": "HfH2F keeps 1 imaginary mode, of up to 115i cm⁻¹, which pushing the atoms that way didn't remove. In the reference determinant of B2GP-PLYP-D3(BJ), HfH2⁻ is a mixture of spins (⟨S²⟩ is 1.10, against 0.75 for a pure doublet), which makes B2GP-PLYP-D3(BJ) less sure.", "ωB97M-V": 6.49, "PBE0-D3(BJ)": 6.41, "r²SCAN-D4": 6.56, "B2GP-PLYP-D3(BJ)": 6.64, "CCSD(T)": 6.38}, {"member": "e⁻ + TaH2F → TaH2⁻ + F", "note": "The methods disagree on the spin of TaH2⁻: the quintet is lower in PBE0-D3(BJ) and r²SCAN-D4, by up to 0.20 eV. The relaxed TaH2⁻ is taken as the triplet in every method. In the reference determinant of B2GP-PLYP-D3(BJ), TaH2⁻ is a mixture of spins (⟨S²⟩ is 2.36, against 2.00 for a pure triplet), which makes B2GP-PLYP-D3(BJ) less sure.", "ωB97M-V": 5.98, "PBE0-D3(BJ)": 5.93, "r²SCAN-D4": 6.11, "B2GP-PLYP-D3(BJ)": 6.1, "CCSD(T)": 5.85}, {"member": "e⁻ + MoH2F → MoH2⁻ + F", "ωB97M-V": 4.22, "PBE0-D3(BJ)": 4.07, "r²SCAN-D4": 4.28, "B2GP-PLYP-D3(BJ)": 4.27, "CCSD(T)": 4.11}, {"member": "e⁻ + WH2F → WH2⁻ + F", "ωB97M-V": 5.13, "PBE0-D3(BJ)": 4.92, "r²SCAN-D4": 5.14, "B2GP-PLYP-D3(BJ)": 5.22, "CCSD(T)": 4.99}, {"member": "e⁻ + RuH2F → RuH2⁻ + F", "note": "The methods disagree on the spin of RuH2F: in CCSD(T) the quartet, at the anion's structure, is 0.06 eV below the relaxed doublet that is given, in electronic energy. One start of RuH2F rearranged or fell apart, and ended 0.3 eV lower in the search's def2-SVP. The values are for the intact form.", "ωB97M-V": 3.14, "PBE0-D3(BJ)": 3.19, "r²SCAN-D4": 3.5, "B2GP-PLYP-D3(BJ)": 3.12, "CCSD(T)": 3.1}, {"member": "e⁻ + CoH2F → CoH2⁻ + F", "note": "The methods disagree on the spin of CoH2F: the quintet is lower in PBE0-D3(BJ), by up to 0.18 eV. The relaxed CoH2F is taken as the singlet in every method. ωB97M-V is 0.42 eV from CCSD(T) for this value, so the main value is unsure. Its own record has more doubts.", "ωB97M-V": 1.8, "PBE0-D3(BJ)": 1.63, "r²SCAN-D4": 2.11, "B2GP-PLYP-D3(BJ)": 1.78, "CCSD(T)": 2.22}, {"member": "e⁻ + IrH2F → IrH2⁻ + F", "note": "The methods disagree on the spin of IrH2⁻: the triplet is lower in ωB97M-V, by up to 0.03 eV. The relaxed IrH2⁻ is taken as the singlet in every method. ωB97M-V is 0.39 eV from CCSD(T) for this value, so the main value is unsure.", "ωB97M-V": 3.33, "PBE0-D3(BJ)": 3.12, "r²SCAN-D4": 3.26, "B2GP-PLYP-D3(BJ)": 2.96, "CCSD(T)": 2.93}, {"member": "e⁻ + BH2F → BH2⁻ + F", "note": "The singlet of BH2⁻ lies too close to its triplet to be sure of its spin.", "ωB97M-V": 7.04, "PBE0-D3(BJ)": 6.71, "r²SCAN-D4": 6.63, "B2GP-PLYP-D3(BJ)": 7.07, "CCSD(T)": 7.01}, {"member": "e⁻ + AlH2F → AlH2⁻ + F", "ωB97M-V": 5.72, "PBE0-D3(BJ)": 5.53, "r²SCAN-D4": 5.72, "B2GP-PLYP-D3(BJ)": 5.84, "CCSD(T)": 5.73}, {"member": "e⁻ + GaH2F → GaH2⁻ + F", "ωB97M-V": 4.47, "PBE0-D3(BJ)": 4.39, "r²SCAN-D4": 4.52, "B2GP-PLYP-D3(BJ)": 4.62, "CCSD(T)": 4.55}, {"member": "e⁻ + InH2F → InH2⁻ + F", "ωB97M-V": 3.74, "PBE0-D3(BJ)": 3.62, "r²SCAN-D4": 3.74, "B2GP-PLYP-D3(BJ)": 3.75, "CCSD(T)": 3.72}, {"member": "e⁻ + CH2F → CH2⁻ + F", "ωB97M-V": 4.51, "PBE0-D3(BJ)": 4.57, "r²SCAN-D4": 4.55, "B2GP-PLYP-D3(BJ)": 4.53, "CCSD(T)": 4.45}, {"member": "e⁻ + SiH2F → SiH2⁻ + F", "ωB97M-V": 4.28, "PBE0-D3(BJ)": 4.18, "r²SCAN-D4": 4.29, "B2GP-PLYP-D3(BJ)": 4.41, "CCSD(T)": 4.3}, {"member": "e⁻ + GeH2F → GeH2⁻ + F", "ωB97M-V": 3.13, "PBE0-D3(BJ)": 3.04, "r²SCAN-D4": 3.12, "B2GP-PLYP-D3(BJ)": 3.21, "CCSD(T)": 3.13}, {"member": "e⁻ + SnH2F → SnH2⁻ + F", "ωB97M-V": 2.73, "PBE0-D3(BJ)": 2.61, "r²SCAN-D4": 2.72, "B2GP-PLYP-D3(BJ)": 2.72, "CCSD(T)": 2.68}, {"member": "e⁻ + PH2F → PH2⁻ + F", "ωB97M-V": 3.57, "PBE0-D3(BJ)": 3.44, "r²SCAN-D4": 3.48, "B2GP-PLYP-D3(BJ)": 3.56, "CCSD(T)": 3.49}, {"member": "e⁻ + SbH2F → SbH2⁻ + F", "ωB97M-V": 2.98, "PBE0-D3(BJ)": 2.89, "r²SCAN-D4": 3.01, "B2GP-PLYP-D3(BJ)": 3.05, "CCSD(T)": 3.03}], "agreement": {"margin": 0.05, "all methods": {"on_each_member's_sign": {"agree": 19, "disagree": 0}, "on_each_pair's_order": {"agree": 162, "disagree": 5, "too_close_to_tell": 4}}, "PBE0-D3(BJ) against ωB97M-V": {"on_each_member's_sign": {"agree": 19, "disagree": 0}, "on_each_pair's_order": {"agree": 167, "disagree": 1, "too_close_to_tell": 3}, "mean_difference": -0.122, "mean_absolute_difference_as_percent_of_the_mean_size": 3.0, "mean_absolute_difference_in_changes_between_members_as_percent_of_their_mean_size": 5.9}, "r²SCAN-D4 against ωB97M-V": {"on_each_member's_sign": {"agree": 19, "disagree": 0}, "on_each_pair's_order": {"agree": 165, "disagree": 1, "too_close_to_tell": 5}, "mean_difference": 0.0247, "mean_absolute_difference_as_percent_of_the_mean_size": 2.0, "mean_absolute_difference_in_changes_between_members_as_percent_of_their_mean_size": 8.8}, "B2GP-PLYP-D3(BJ) against ωB97M-V": {"on_each_member's_sign": {"agree": 19, "disagree": 0}, "on_each_pair's_order": {"agree": 165, "disagree": 3, "too_close_to_tell": 3}, "mean_difference": 0.0432, "mean_absolute_difference_as_percent_of_the_mean_size": 2.0, "mean_absolute_difference_in_changes_between_members_as_percent_of_their_mean_size": 6.4}, "CCSD(T) against ωB97M-V": {"on_each_member's_sign": {"agree": 19, "disagree": 0}, "on_each_pair's_order": {"agree": 164, "disagree": 3, "too_close_to_tell": 4}, "mean_difference": -0.0253, "mean_absolute_difference_as_percent_of_the_mean_size": 2.4, "mean_absolute_difference_in_changes_between_members_as_percent_of_their_mean_size": 9.5}}}]}